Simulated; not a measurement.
{"formula": "Sc5Ga2Sn", "space_group": "I4/mcm", "property": "magnetic moments under pressure", "method": {"name": "r²SCAN, from cells of slightly less and more volume with the shape and atoms relaxed, at 0 K", "program": "dft", "known_error": "In our tests of r²SCAN on three strongly magnetic metals, the net moment's fall with pressure was within 12% of the measured one in two of them, but three times too small in YFe₂, and in 29 crystals whose d ln m/d ln V was 1 or more, another meta-GGA found no magnetic order in half, and typically differed by a factor of two in the rest."}, "notes": ["The values leave out spin–orbit coupling."], "caution": "The crystal's structure or ground state is in some doubt; see the notes after the results.", "structure": {"cell": {"a": 7.346, "c": 12.839}, "sites": [["Sc", "4c", 0, 0, 0], ["Sc", "16l", 0.1604, 0.6604, 0.1437], ["Ga", "8h", 0.3674, 0.8674, 0], ["Sn", "4a", 0, 0, 0.25]], "relaxed_in": "r²SCAN", "starting_structure": "a calculated one from the Alexandria database"}, "values": {"log_moment_slope_with_log_volume": 0.66, "hydrostatic_bulk_modulus_GPa": 75.4}, "ground_state": {"method": "r²SCAN", "program": "dft", "energy_above_hull_meV_per_atom": 0, "magnetic_order": "ferromagnetic", "kind_of_order_is_decided_in_this_method": false}, "notes_on_the_results": {"notes": ["With 2% less and more volume (steps of 0.02 in ln V), and the shape and atoms relaxed, in the same magnetic order, the pressure changes by +1.56 and −1.45 GPa, which is a bulk modulus of 75.4 GPa. Each 1% of volume changes a by 0.25% and c by 0.50%.", "The integral of the spin density's size, which is 0.12 μB per atom, changes by −1.40% when squeezed and by +1.24% when stretched, so d ln m/d ln V is 0.66. The net moment changes by −0.009 and +0.009 μB per formula unit.", "The remaining notes are on the crystal's structure and ground state.", "The magnetic order is undecided, since the lowest states are too close to rank with confidence. DFT often gives a metal weak moments that the real one lacks, so this one's may not be real."]}, "run_times": {"this_property": ["r²SCAN relaxation in a fixed cell, 7 runs (16 atoms, 245 k-points, spin-polarised): from 27 s (2 steps) to 81 s (4 steps) on 16 vCPUs, summing to 5.7 min."]}}